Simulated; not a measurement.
{"formula": "Y4GaAl", "space_group": "C2/c", "property": "magnetic ground state among collinear orders", "method": {"name": "r²SCAN", "program": "dft", "known_error": "On metals with no moment on V to Ni or in an f shell in our tests, it told rightly whether a magnet has a net moment or is an antiferromagnet in 4 of 7, gave moments to 7 of 18 that have no magnetic order, and made weak magnets' moments several times too large. Its competing phases and elements may have used any of our builds. Put on one zero, their energies agreed within 0.13 meV per atom in nine of ten, but about one magnetic run in fifty ended in another state."}, "notes": ["The moments are spins alone, and a site's is that within a sphere whose radius is about 0.4 of its atom's shortest bond.", "A label such as Y1 counts that element's sites, in the structure's order.", "The polarisation is averaged over about 0.1 eV."], "caution": "Some of these results are doubtful; see the notes after them.", "values": {"magnetic_order": "ferromagnetic", "kind_of_order_is_decided_in_this_method": false, "net_moment_μB_per_formula_unit": 1.92, "magnetisation_T": 0.13, "site_moments_μB": {"Y1": 0.22, "Y2": 0.15, "Al": -0.05}, "spin_polarisation_at_fermi_level_percent": 19, "list_of_orders": [{"order": "parallel spins", "energy_meV_per_magnetic_atom": 0}, {"order": "spins opposed in all of the Y2–Y2 pairs at 3.61 Å", "energy_meV_per_magnetic_atom": 3.0}, {"order": "no moments", "energy_meV_per_magnetic_atom": 19.6}]}, "structure": {"cell": {"a": 9.034, "b": 13.627, "c": 6.112, "beta": 116.6}, "sites": [["Y", "8f", 0.1227, 0.181, 0.0834], ["Y", "8f", 0.2016, 0.4293, 0.3034], ["Ga", "4e", 0, 0.0018, 0.25], ["Al", "4e", 0, 0.628, 0.25]], "relaxed_in": "r²SCAN", "starting_structure": "a calculated one from the Alexandria database"}, "ground_state": {"method": "r²SCAN", "program": "dft", "energy_above_hull_meV_per_atom": 85}, "notes_on_the_results": {"notes": ["By their coarse meshes of k-points, the list's energies can be several meV off.", "The magnetic order is undecided, since the lowest states are too close to rank with confidence. One of them has opposed spins and no net moment, and the values are for another. DFT often gives a metal weak moments that the real one lacks, so this one's may not be real.", "This is the lowest state found from 17 collinear starts. The list's distances and energies, per Y, are from rougher runs with fewer k-points, on the structure relaxed from parallel spins. With the two compared states relaxed and with the full k-points, the best other state lies 3.4 meV per Y higher."]}}